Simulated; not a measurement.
{"formula": "Ca2Mo3O8", "space_group": "P6_3mc", "property": "piezoelectric response", "method": {"name": "r²SCAN+U (U = 2.7 eV on Mo), from the Berry phases and stresses of strained cells, the Born charges and the vibrations at Γ, at 0 K, with those charges from Berry phases, and with the electronic permittivity in HSE06, in its magnetic order and averaged over that order's domains", "program": "dft", "known_error": "In our tests of r²SCAN on three crystals like wurtzite, d₃₃ was 2 to 20% from the measured one, and a soft crystal's coefficients, or those whose electrons' and atoms' parts largely cancel, can be much further off; none of those tests was on a magnet."}, "notes": ["Perturbation theory here doesn't take r²SCAN with spin, so the electronic permittivity, on which k² and g rest in part, is HSE06's. In our tests HSE06's electronic permittivity was 5% below the measured one in MnO, and 7 to 25% below PBEsol+U's in four oxides.", "The coefficients are the independent ones of one structural domain, in Voigt's notation, with x along a and y in the plane of a and b. e is for a held strain, and d for a free crystal. Both change sign in the inverted crystal.", "The remaining notes are on the crystal's structure and ground state.", "The gap in r²SCAN+U may be too narrow, but a U on Mo or W can also open a gap in a crystal that is really a metal.", "r²SCAN+U can choose the wrong magnetic order, or give one to a crystal that really has none."], "caution": "The crystal's structure or ground state is in some doubt; see the notes after the results.", "values": {"largest_longitudinal_e_C_per_m2": 0.33, "largest_longitudinal_d_pC_per_N": 5.3, "largest_shear_d_pC_per_N": 7.8, "size_of_hydrostatic_d_pC_per_N": 1.7, "largest_longitudinal_g_mV_m_per_N": 75.5, "largest_thickness_coupling_k2_percent": 1.3, "largest_shear_thickness_coupling_k2_percent": 2.2, "largest_clamped_film_e31f_C_per_m2": 0.42, "largest_harvesting_figure_GPa": 2.6, "e_C_per_m2": {"e15": 0.23, "e31": 0.18, "e33": -0.33}, "d_pC_per_N": {"d15": 7.8, "d31": 1.8, "d33": -5.3}, "elastic_constants_GPa": {"C11": 224, "C12": 132, "C13": 87.8, "C33": 123, "C44": 29.2}}, "structure": {"cell": {"a": 6.361, "c": 10.209}, "sites": [["Ca", "2b", "1/3", "2/3", 0], ["Ca", "2b", "1/3", "2/3", 0.3851], ["Mo", "6c", 0.1645, 0.8355, 0.6684], ["O", "2a", 0, 0, 0.0657], ["O", "2b", "1/3", "2/3", 0.7774], ["O", "6c", 0.1623, 0.8377, 0.2522], ["O", "6c", 0.4732, 0.5268, 0.5577]], "relaxed_in": "r²SCAN+U (U = 2.7 eV on Mo)", "starting_structure": "a calculated one from the Alexandria database"}, "ground_state": {"method": "r²SCAN+U", "program": "dft", "energy_above_hull_meV_per_atom": 84, "magnetic_order": "antiferromagnetic"}, "notes_on_the_results": {"notes": ["The longitudinal e is largest in size along c, at −0.33 C/m². Of that, +0.14 comes from the electrons with the atoms held, and −0.47 from the atoms' shifts, to which the vibration at 157 cm⁻¹ (71% Ca and 26% O, by kinetic energy) gives −0.39.", "A plate's most nearly longitudinal thickness vibration has a coupling k² of up to 1.3%, with the plate's normal along c. Along it, the static permittivity with the cell held is 7.7, and the stiffness against stretching is 123 GPa. A shear thickness vibration's k² is up to 2.2%, with the normal along any direction 25° from c. Its motion is along (x, y, z) = (0.85, 0.00, −0.52) if the normal lies between x and z, with an e of 0.26 C/m² in size and a stiffness at zero field of 35.5 GPa. The static permittivity along that normal is 9.4.", "In a film that its substrate holds in the plane, the transverse coefficient e₃₁,f, which is the charge on its faces for a stretch in the plane, is up to 0.42 C/m² in size, with the film's normal along c. With that normal, e₃₁,f is +0.42 C/m² for any stretch in the plane. Of the +0.42, −0.16 comes from the electrons with the atoms held, and +0.58 from the atoms' shifts, to which the vibration at 157 cm⁻¹ (71% Ca and 26% O, by kinetic energy) gives +0.50. The harvesting figure e₃₁,f²/ε is up to 2.6 GPa, with the normal along c, where the film's relative permittivity is 7.8.", "In size, the largest longitudinal d is 5.3 pC/N, along c. The largest voltage coefficient g of a plate with electrodes on its faces, which is d over the free crystal's permittivity, both along its normal, is 75.5 mV m/N, along c. The largest shear coefficient of any cut is 7.8 pC/N in size, with the field along any direction normal to c, and the shear in a plane that contains the field. The hydrostatic coefficient, which is the polarisation that an equal pressure on all sides gives, is 1.7 pC/N in size. For a field along the polar axis, in whichever sense gives the larger result, the least of the three principal strain coefficients is −2.1 pC/N.", "For comparison, the crystal was relaxed again and calculated wholly in PBEsol, with a U of 4.38 eV on Mo. Its volume there is 1.1% smaller. Its gap on the k-mesh is then 1.53 eV. That gives a largest longitudinal e of 0.31 C/m² and d of 5.1 pC/N. That relaxation, and any run in PBEsol with phonons or Berry phases, count in this record's times, but not in its values.", "The remaining notes are on the crystal's structure and ground state.", "Another structure of this formula, one from the Materials Project in space group P-1, lies 36 meV per atom below the crystal.", "In its magnetic order, a distortion strains the crystal by up to 0.5% and shifts atoms by up to 0.03 Å, which is averaged out in the structure that is given.", "A U works against bonds between atoms of Mo or W, and favours moments in their place. In this crystal, atoms of Mo or W have moments, and their polyhedra share edges or faces. Not all such neighbours really bond. But if these do, their moments, their couplings and the gap may be false, and a form with shorter bonds may be more stable. An oxide may also seem much more stable than it is: of 36 with such moments, the U lowered the energy above the hull in 28, and by over 100 meV per atom in 11."]}, "run_times": {"this_property": ["r²SCAN+U finite-difference Γ-point phonons with their ground state (52 atoms, 24 k-points, spin-polarised): 2.0 h on 16 vCPUs (Intel Xeon).", "r²SCAN+U single point with Berry-phase polarisation, 54 runs (52 atoms, spin-polarised): from 41 s (45 k-points) to 5.5 min (72 k-points) on 16 vCPUs, summing to 1.9 h.", "HSE06 single point (52 atoms, 12 k-points, spin-polarised): 18 min on 16 vCPUs (AMD EPYC).", "HSE06 DFPT permittivity and Born charges with their ground state (52 atoms, 12 k-points, further k-points of its own for the field's response, spin-polarised): 11 min on 32 vCPUs (AMD EPYC).", "PBEsol+U single point, 2 runs (52 atoms, 16 k-points, spin-polarised): 34 to 73 s each on 4 vCPUs (AMD EPYC).", "PBEsol+U single point (52 atoms, 60 k-points, spin-polarised): 35 s on 16 vCPUs (AMD EPYC).", "PBEsol+U search for the lowest filling of the orbitals (52 atoms, 4 k-points, spin-polarised, light settings): 1.7 min on 16 vCPUs (AMD EPYC).", "PBEsol+U relaxation (52 atoms, 16 k-points, spin-polarised, 7 steps): 43 s on 16 vCPUs (AMD EPYC).", "PBEsol+U single point with band energies, 3 runs (52 atoms, 60 k-points, spin-polarised): from 47 s (bands at 10 k-points) to 2.3 min (bands at 51 k-points) on 16 vCPUs (AMD EPYC), summing to 4.8 min.", "PBEsol+U DFPT Γ-point phonons, permittivity and Born charges with their ground state (52 atoms, 24 k-points, further k-points of its own for the field's response, spin-polarised): 15 min on 16 vCPUs (AMD EPYC).", "PBEsol+U single point with Berry-phase polarisation, 7 runs (52 atoms, 72 k-points, spin-polarised): 80 s to 3.9 min each on 16 vCPUs (Intel Xeon), summing to 13 min.", "Together these used 83 vCPU-hours."]}}